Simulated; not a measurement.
{"material": "amorphous SiO₂/largely crystalline HfO₂ with an oxide layer of 50% Ta and 50% Tl", "family": "dipole layers between amorphous silica and largely crystalline hafnia", "design": {"dopant": "Tl", "codopant": "Ta", "share": 50}, "added_cations_1e14_per_cm2": {"Ta": 3.63, "Tl": 3.63}, "method": "Learned potentials made this structure. NEP89 quenched the two films, and PET-MAD relaxed them, and then, with every mass set to 25 u, melted the middle of the stack at 5000 K, held it at 3200 K for 4.5 ps, cooled it to 1400 K in 9 ps and then to 100 K, and relaxed it. r²SCAN at 500 eV (PAW, Γ point, dipole correction) then relaxed it for up to 12 steps, towards 0.12 eV/Å. Atoms tagged 0 stayed where the potentials put them, and those tagged 2 moved as one body. The undoped stacks' and crystalline oxides' values were calculated beforehand in the DFT code, with the same PAW files. A threshold shift is the vacuum step of a blank, which is the same stack with a layer of HfO₂, less this stack's.", "check_against_measurements": "This method missed its check: for six elements, differences between mean shifts were 0.32 V off, where 0.25 was allowed and predicting no change gives 0.44. That supports a large change's direction, and not its size. The other quantities are unchecked. No measured shift was compared for Tl.", "limits": "There is no silicon channel, gate metal or fixed charge, and the layer was put at the interface by hand. The potentials have no explicit long-range electrostatics. PET-MAD's energies favour large dipoles more than r²SCAN's do, so it probably exaggerates differences between layers. The slab's free faces can set its gap. The melt's height is fixed by an assumed volume for each oxide, which the added thickness mostly repeats.", "note": "This is one small glass. Its step scatters from glass to glass by 0.6 to 1.2 V, depending on the layer, so only the mean of many is a prediction. A state's shares are as the DFT code divides it among the atoms, and another division would give other shares.", "zero_of_the_shifts": "The blank only adds HfO₂ to HfO₂, which should shift nothing, yet its vacuum step lies 0.26 ± 0.05 V from that of the stack with no layer, for an unknown cause. So the zero of these shifts is unsure by about that much, and those from the blank were mostly more negative than the measured ones.", "threshold_shift_of_all_cells_V": {"mean": -0.627, "standard_error": 0.073, "cells": 128, "mean_from_the_stack_with_no_layer": -0.362}, "r2SCAN": {"vacuum_step_hafnia_less_silica_eV": -0.136, "slab_gap_eV": 4.055, "highest_filled_state_shares": {"Si": 0.0, "O": 0.95, "Hf": 0.04, "Ta": 0.0, "Tl": 0.0}, "lowest_empty_state_shares": {"Si": 0.02, "O": 0.38, "Hf": 0.01, "Ta": 0.15, "Tl": 0.44}, "threshold_shift_V": -1.885, "largest_force_left_eV_per_angstrom": 0.077, "dopants": {"Ta": {"effective_coordination_number": 4.38, "oxygen_bond_angstrom": 1.904, "share_of_its_oxygens_on_Si": 0.12, "share_of_its_oxygens_on_Hf": 0.5}, "Tl": {"effective_coordination_number": 2.72, "oxygen_bond_angstrom": 2.588, "share_of_its_oxygens_on_Si": 0.0, "share_of_its_oxygens_on_Hf": 0.5}}, "Si_O_Si_bridges": 47, "oxygens_on_one_Si": 2, "O_O_bonds": 0}, "structure_from_the_learned_potentials": {"cell_angstrom": [10.5, 10.5, 29.0], "elements": "Si O O Si O O Si O O O O O O O O O O O Si Si O Si O O O O Si Si O O Si O O Si Si O Si O Si Si O O O O Si Si O O O O O O O Si Si O O O Si Si Si O O Si O O O Si O O O Si O Hf Hf O Hf O O O Hf O O Hf O O O O O O Hf Hf Hf O O O O Hf O Hf Hf O O Hf Hf O O Hf O Hf Hf O Hf O Hf O Hf O O O O O Hf O O Hf O O O Hf O O O O O O O O O O O Hf O Hf Ta O O O Tl O O Tl O Ta O Tl O O Tl O Ta Ta O O", "tags": "11011001011100100110111101100100010001010000011110010010001101101000101011122212211221222112121122221112122112222112111122112212112121122122111211111111111111111111", "positions_angstrom": [[4.477, 9.83, 11.337], [3.528, 6.832, 9.49], [6.627, 9.704, 5.23], [10.133, 0.748, 11.03], [7.474, 6.175, 12.027], [6.718, 4.893, 7.424], [4.509, 2.993, 8.137], [5.893, 2.894, 8.971], [7.6, 8.615, 7.522], [0.835, 0.889, 12.138], [5.036, 5.84, 11.307], [7.491, 9.634, 9.923], [5.556, 5.339, 5.087], [1.045, 4.351, 5.747], [4.337, 9.896, 9.715], [8.348, 3.036, 8.087], [1.243, 9.675, 5.361], [7.288, 4.726, 10.032], [0.881, 6.19, 10.966], [0.204, 8.68, 6.137], [4.026, 8.301, 11.668], [7.591, 9.825, 11.528], [3.494, 0.508, 11.886], [10.151, 6.553, 11.968], [4.457, 6.346, 7.206], [8.649, 0.569, 11.732], [3.726, 6.819, 11.084], [7.862, 9.688, 6.307], [9.864, 2.401, 6.05], [0.667, 4.72, 10.253], [4.021, 10.445, 8.246], [7.293, 3.114, 5.639], [2.915, 6.08, 5.114], [0.876, 3.163, 9.742], [3.371, 5.82, 8.269], [4.822, 3.277, 6.557], [7.117, 3.914, 8.668], [10.448, 9.929, 10.125], [1.555, 5.878, 6.003], [6.56, 5.997, 10.734], [3.652, 4.265, 8.686], [3.831, 10.454, 5.126], [1.917, 5.953, 7.584], [3.85, 1.557, 8.336], [6.113, 4.17, 6.085], [2.296, 1.631, 11.977], [6.553, 7.214, 9.658], [8.764, 6.552, 14.154], [6.014, 10.152, 11.885], [1.891, 1.73, 5.979], [5.171, 9.845, 7.265], [2.154, 2.529, 10.592], [8.015, 0.734, 6.795], [0.844, 2.901, 6.484], [8.72, 7.006, 12.62], [9.223, 9.119, 5.629], [2.683, 10.059, 7.411], [0.941, 3.118, 8.097], [10.497, 8.532, 9.28], [7.629, 8.275, 9.071], [2.395, 0.167, 5.924], [2.352, 6.2, 11.712], [8.29, 8.569, 12.312], [8.362, 2.306, 6.616], [1.004, 7.457, 9.939], [4.749, 7.971, 5.207], [0.517, 7.113, 5.746], [4.431, 6.442, 5.592], [9.104, 7.697, 9.387], [0.293, 8.938, 7.744], [10.155, 2.152, 10.193], [5.069, 9.499, 5.666], [10.478, 9.254, 18.356], [6.514, 2.157, 19.766], [9.153, 0.354, 18.67], [3.768, 9.141, 22.094], [4.885, 7.393, 22.383], [6.25, 0.39, 23.855], [2.43, 7.361, 20.0], [3.766, 5.646, 22.094], [4.883, 0.392, 22.38], [10.376, 5.635, 18.374], [7.682, 0.469, 20.071], [7.549, 9.135, 23.484], [3.768, 2.144, 22.092], [10.443, 7.419, 20.274], [9.018, 5.639, 22.095], [6.294, 2.136, 21.897], [8.693, 0.386, 23.905], [7.689, 7.366, 20.089], [9.215, 7.518, 18.668], [2.3, 9.14, 23.487], [1.317, 5.61, 19.79], [3.444, 3.893, 23.907], [4.006, 7.606, 16.435], [5.305, 9.028, 18.24], [8.693, 3.884, 23.904], [4.883, 3.894, 22.38], [8.698, 7.387, 23.911], [7.545, 2.135, 23.481], [3.81, 0.366, 18.553], [6.323, 2.486, 15.108], [0.751, 2.869, 15.602], [2.297, 2.142, 23.482], [3.872, 7.33, 18.494], [1.001, 3.892, 23.856], [9.02, 9.135, 22.094], [1.369, 9.141, 19.814], [2.752, 9.159, 18.272], [10.137, 7.387, 22.386], [10.133, 3.887, 22.381], [1.048, 9.13, 21.903], [7.548, 5.636, 23.484], [7.69, 3.856, 19.563], [6.572, 9.103, 19.797], [3.449, 7.394, 23.913], [1.261, 2.156, 19.77], [8.001, 9.171, 18.332], [4.57, 0.285, 16.508], [2.437, 3.877, 19.96], [6.296, 9.133, 21.899], [6.256, 7.387, 23.857], [3.796, 3.91, 18.389], [5.178, 3.835, 20.189], [6.251, 3.89, 23.855], [2.297, 5.642, 23.486], [10.381, 0.438, 20.279], [1.044, 2.136, 21.899], [2.691, 2.06, 18.263], [9.252, 3.969, 18.283], [6.295, 5.637, 21.898], [2.391, 0.397, 20.092], [1.046, 5.636, 21.901], [10.4, 3.874, 20.215], [10.246, 2.158, 18.302], [3.444, 0.393, 23.905], [9.017, 2.134, 22.091], [7.716, 1.731, 17.788], [1.006, 7.386, 23.862], [1.002, 0.392, 23.856], [5.135, 0.412, 20.159], [6.515, 5.666, 19.708], [5.159, 7.353, 20.204], [10.134, 0.386, 22.381], [2.294, 3.528, 14.963], [9.545, 7.42, 16.581], [5.259, 2.171, 18.137], [2.667, 2.55, 13.259], [4.712, 5.782, 14.813], [5.156, 5.583, 18.249], [4.89, 8.987, 14.263], [9.215, 2.958, 14.348], [7.847, 5.989, 18.021], [8.247, 6.3, 16.019], [1.996, 5.258, 14.55], [5.798, 2.628, 12.772], [2.648, 5.633, 18.17], [3.625, 3.671, 16.292], [1.581, 7.671, 15.288], [6.665, 7.332, 15.875], [5.41, 8.902, 15.931], [6.251, 1.344, 16.5], [8.736, 4.426, 16.268], [6.976, 10.237, 15.899]]}, "structure_after_r2SCAN": {"cell_angstrom": [10.5, 10.5, 29.0], "elements": "Si O O Si O O Si O O O O O O O O O O O Si Si O Si O O O O Si Si O O Si O O Si Si O Si O Si Si O O O O Si Si O O O O O O O Si Si O O O Si Si Si O O Si O O O Si O O O Si O Hf Hf O Hf O O O Hf O O Hf O O O O O O Hf Hf Hf O O O O Hf O Hf Hf O O Hf Hf O O Hf O Hf Hf O Hf O Hf O Hf O O O O O Hf O O Hf O O O Hf O O O O O O O O O O O Hf O Hf Ta O O O Tl O O Tl O Ta O Tl O O Tl O Ta Ta O O", "tags": "11011001011100100110111101100100010001010000011110010010001101101000101011122212211221222112121122221112122112222112111122112212112121122122111211111111111111111111", "positions_angstrom": [[4.453, 9.86, 11.357], [3.536, 6.844, 9.474], [6.627, 9.704, 5.23], [10.118, 0.81, 11.013], [7.484, 6.23, 11.999], [6.718, 4.893, 7.424], [4.509, 2.993, 8.137], [5.895, 2.895, 8.963], [7.6, 8.615, 7.522], [0.812, 0.935, 12.121], [5.04, 5.849, 11.279], [7.476, 9.71, 9.858], [5.556, 5.339, 5.087], [1.045, 4.351, 5.747], [4.316, 9.892, 9.715], [8.348, 3.036, 8.087], [1.243, 9.675, 5.361], [7.284, 4.753, 10.014], [0.884, 6.232, 10.945], [0.204, 8.68, 6.137], [4.036, 8.311, 11.664], [7.575, 9.912, 11.464], [3.452, 0.554, 11.828], [10.141, 6.602, 11.92], [4.457, 6.346, 7.206], [8.624, 0.651, 11.681], [3.734, 6.836, 11.069], [7.862, 9.688, 6.307], [9.864, 2.401, 6.05], [0.662, 4.772, 10.211], [4.021, 10.445, 8.246], [7.293, 3.114, 5.639], [2.915, 6.08, 5.114], [0.867, 3.205, 9.738], [3.371, 5.82, 8.269], [4.822, 3.277, 6.557], [7.117, 3.914, 8.668], [10.439, 9.992, 10.098], [1.555, 5.878, 6.003], [6.565, 6.028, 10.719], [3.652, 4.265, 8.686], [3.831, 10.454, 5.126], [1.917, 5.953, 7.584], [3.85, 1.557, 8.336], [6.113, 4.17, 6.085], [2.27, 1.678, 11.962], [6.552, 7.252, 9.652], [8.76, 6.765, 14.105], [6.006, 10.204, 11.829], [1.891, 1.73, 5.979], [5.171, 9.845, 7.265], [2.141, 2.577, 10.575], [8.015, 0.734, 6.795], [0.844, 2.901, 6.484], [8.721, 7.103, 12.555], [9.223, 9.119, 5.629], [2.683, 10.059, 7.411], [0.941, 3.118, 8.097], [10.495, 8.578, 9.292], [7.626, 8.316, 9.078], [2.395, 0.167, 5.924], [2.355, 6.221, 11.674], [8.293, 8.648, 12.202], [8.362, 2.306, 6.616], [1.019, 7.512, 9.93], [4.749, 7.971, 5.207], [0.517, 7.113, 5.746], [4.431, 6.442, 5.592], [9.1, 7.748, 9.409], [0.293, 8.938, 7.744], [10.136, 2.213, 10.18], [5.069, 9.499, 5.666], [10.272, 9.73, 18.22], [6.316, 2.641, 19.635], [8.959, 0.837, 18.531], [3.58, 9.629, 21.95], [4.697, 7.88, 22.238], [6.062, 0.878, 23.711], [2.242, 7.842, 19.853], [3.578, 6.134, 21.95], [4.695, 0.879, 22.236], [10.132, 6.121, 18.238], [7.5, 0.973, 19.934], [7.361, 9.623, 23.339], [3.58, 2.632, 21.948], [10.256, 7.905, 20.126], [8.83, 6.126, 21.95], [6.106, 2.624, 21.752], [8.505, 0.873, 23.761], [7.495, 7.853, 19.965], [9.002, 8.019, 18.54], [2.112, 9.628, 23.343], [1.101, 6.104, 19.641], [3.256, 4.381, 23.762], [3.828, 8.074, 16.271], [5.11, 9.514, 18.073], [8.505, 4.372, 23.76], [4.694, 4.382, 22.236], [8.51, 7.875, 23.767], [7.357, 2.623, 23.337], [3.61, 0.843, 18.417], [6.14, 2.978, 14.964], [0.594, 3.078, 15.445], [2.109, 2.63, 23.338], [3.669, 7.82, 18.351], [0.813, 4.38, 23.712], [8.831, 9.623, 21.95], [1.173, 9.621, 19.67], [2.551, 9.639, 18.123], [9.949, 7.875, 22.242], [9.945, 4.375, 22.237], [0.86, 9.618, 21.759], [7.36, 6.124, 23.339], [7.476, 4.354, 19.399], [6.366, 9.597, 19.651], [3.261, 7.882, 23.769], [1.072, 2.632, 19.64], [7.792, 9.667, 18.206], [4.36, 0.775, 16.353], [2.232, 4.373, 19.825], [6.108, 9.621, 21.755], [6.068, 7.875, 23.712], [3.587, 4.394, 18.277], [4.977, 4.319, 20.042], [6.063, 4.378, 23.71], [2.109, 6.13, 23.342], [10.198, 0.918, 20.129], [0.856, 2.623, 21.754], [2.492, 2.539, 18.138], [9.06, 4.409, 18.166], [6.107, 6.125, 21.754], [2.211, 0.871, 19.953], [0.858, 6.124, 21.756], [10.205, 4.357, 20.066], [10.067, 2.632, 18.165], [3.255, 0.881, 23.761], [8.829, 2.622, 21.946], [7.53, 2.21, 17.63], [0.818, 7.874, 23.718], [0.814, 0.88, 23.712], [4.951, 0.889, 20.01], [6.302, 6.161, 19.569], [4.964, 7.847, 20.043], [9.945, 0.874, 22.237], [2.15, 3.716, 14.836], [9.3, 7.942, 16.444], [5.065, 2.635, 18.003], [2.642, 2.622, 13.221], [4.542, 6.083, 14.819], [4.94, 6.058, 18.101], [4.624, 9.56, 14.078], [9.085, 3.606, 14.204], [7.561, 6.549, 17.859], [8.018, 6.787, 15.926], [1.76, 5.377, 14.281], [5.645, 2.694, 12.65], [2.425, 6.119, 18.007], [3.43, 4.088, 16.186], [1.319, 7.777, 15.247], [6.48, 7.846, 15.579], [5.168, 9.404, 15.737], [6.058, 1.833, 16.361], [8.54, 4.892, 16.197], [6.749, 10.72, 15.734]]}, "run_times": ["melt and quench of 2 cells with the learned potential PET-MAD, 64 runs (164 atoms): 2,117 to 5,622 s each on 4 vCPUs (AMD EPYC, Intel Xeon).", "r²SCAN relaxation, 128 runs (164 atoms): 115 to 777 s each on 16 vCPUs (AMD EPYC, Intel Xeon).", "HSE06 single point, 4 runs (164 atoms): 643 to 810 s each on 16 vCPUs (AMD EPYC)."]}